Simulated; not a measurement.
{"series": "Sc in place of Al at the dislocations of AlN", "what_changes": "the dislocation", "about": "These values are gathered from the members' own records, and the series may have further members that aren't given here. A pair of members is compared in the methods that have both. The methods disagree on it if two put it in opposite orders, each by more than any stated margin, and it's otherwise too close to tell if one is within that margin. Signs are counted likewise. A percentage is null where the mean size is within the margin. Agreement between methods doesn't show that they're right.", "quantities": [{"quantity": "the binding energy at the best place found, with the Fermi level at mid-gap unless a note says otherwise, in eV (positive for attraction)", "methods_and_checks": ["Plane-wave PAW DFT, on periodic arrays of dislocations 1 to 4 nm apart. r²SCAN relaxed the structures, and the other methods are single points. This kind of calculation missed its small check against measurements. In Si, r²SCAN binds neutral O 44% and neutral B 90% more strongly than measured, and neutral Au 53% more weakly, though measurements average over sites. A weaker check of sites, mostly against images of nitride alloys, passed with 9 of 10: in eight cases in GaN, AlN and diamond (four from one experiment) r²SCAN puts the solute on the observed side of the core, as its size alone would, and in GaN it picks the dislocation that gathers more Al, but not the one that gathers more Mg. Binding energies in other hosts, and the charge levels, are unchecked."], "members": [{"member": "perfect basal screw dislocation (shuffle set)", "r²SCAN": 1.29, "HSE06": 1.25, "dielectric-dependent r²SCAN hybrid": 1.33}, {"member": "threading edge (a-type) dislocation (4 ring)", "note": "Its record lists doubts.", "r²SCAN": 2.35, "HSE06": 2.33, "dielectric-dependent r²SCAN hybrid": 2.5}, {"member": "threading screw (c-type) dislocation", "r²SCAN": 2.5, "HSE06": 2.48, "dielectric-dependent r²SCAN hybrid": 2.56}, {"member": "threading mixed (a+c) dislocation", "note": "Its record lists doubts.", "r²SCAN": 1.49, "HSE06": 1.46, "dielectric-dependent r²SCAN hybrid": 1.56}], "agreement": {"margin": 0.03, "all methods": {"on_each_member's_sign": {"agree": 4, "disagree": 0}, "on_each_pair's_order": {"agree": 6, "disagree": 0}}, "HSE06 against r²SCAN": {"on_each_member's_sign": {"agree": 4, "disagree": 0}, "on_each_pair's_order": {"agree": 6, "disagree": 0}, "mean_difference": -0.0275, "mean_absolute_difference_as_percent_of_the_mean_size": 1.4, "mean_absolute_difference_in_changes_between_members_as_percent_of_their_mean_size": 1.6}, "dielectric-dependent r²SCAN hybrid against r²SCAN": {"on_each_member's_sign": {"agree": 4, "disagree": 0}, "on_each_pair's_order": {"agree": 6, "disagree": 0}, "mean_difference": 0.08, "mean_absolute_difference_as_percent_of_the_mean_size": 4.2, "mean_absolute_difference_in_changes_between_members_as_percent_of_their_mean_size": 7.6}}}]}